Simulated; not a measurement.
{"title": "Cl₂ breaking the Si–O back bond of (*O)₃SiF, on α-cristobalite SiO₂(101) with 4.9 single silanols per nm²", "sort": "cleavage of a back bond", "process": "chemical etching, by neutral molecules or atoms in a vacuum, with no ions, light or solvent", "equation": "(*O)₃SiF + Cl₂(g) → (*O)₂SiClF + *OCl", "notation": "A star marks an atom that is bound to the rest of the solid, a dot a dangling bond, and (g) one molecule or atom in the gas.", "surface": "α-cristobalite SiO₂(101) with 4.9 single silanols per nm². On the reacting Si atom, F took the place of OH.", "molecules": ["Cl₂, chlorine"], "series": [{"series": "A molecule breaks one of a surface atom's bonds (the proton's relay: none; the surface: α-cristobalite SiO₂(101) with 4.9 single silanols per nm²; the site: 1; the bond: to *O (a back bond); the atom's end groups: F; the atom's bonds to the solid: 3)", "what_changes": "the etchant", "here": "Cl₂"}, {"series": "A molecule breaks one of a surface atom's bonds (the etchant: Cl₂; the proton's relay: none; the surface: α-cristobalite SiO₂(101) with 4.9 single silanols per nm²; the site: 1; the bond: to *O (a back bond); the atom's bonds to the solid: 3)", "what_changes": "the atom's end groups", "here": "F"}, {"series": "A molecule breaks one of a surface atom's bonds (the etchant: Cl₂; the proton's relay: none; the atom's end groups: F; the atom's bonds to the solid: 3; the kind of bond: one to the solid)", "what_changes": "the surface and its site", "here": "α-cristobalite SiO₂(101) with 4.9 single silanols per nm²; site 1; (*O)₃SiF; bond to *O (a back bond)"}, {"series": "A molecule breaks one of a surface atom's bonds (the etchant: Cl₂; the proton's relay: none; the surface: α-cristobalite SiO₂(101) with 4.9 single silanols per nm²; the site: 1; the atom's end groups at first: F; the kind of bond: one to the solid; the earlier steps' gas: HF)", "what_changes": "the number of earlier steps on that atom", "here": "0, (*O)₃SiF, bond to *O (a back bond)"}], "method": {"slab": "The slab was cut from the bulk crystal, with two sheets of tetrahedra. Its lowest layers are held at the bulk's places, and their cut bonds are capped with H. Its top was annealed with the learned potential PET-MAD-S 1.6, and r²SCAN+rVV10 then chose among several forms. For this record DFT relaxed all but the 40 held atoms of the slab's 111 (Si₃₂H₁₅O₆₃F), in a periodic cell of 12.86 by 12.86 Å at 99° (1.63 nm²) that is 22.5 Å high. The cell's sides and the held atoms' places were set beforehand, with our DFT code, another plane-wave PAW code.", "dft": "Plane-wave PAW DFT in VASP 6.6.1, with a cutoff of 500 eV, the Γ point alone, Gaussian smearing of 0.01 eV and a dipole correction. Each gas is one molecule in a box, at the same cutoff. The PAW datasets are VASP's Cl_h, F_GW_new, H_GW, O_GW_new and Si, whose projectors are applied in real space on slabs. Structures were converged on r²SCAN+rVV10's own forces, to 0.03 eV/Å unless a doubt says otherwise, by our optimiser, in which a learned potential only chooses the next point. Each energy is then a single point from a fresh start, with its total moment held at a whole number. Where a closed shell on a slab had orbitals that polarise easily, or a narrow gap, a start with opposed moments was tried too, and a triplet if that won, if the gap was narrow or, in r²SCAN+rVV10, if one atom had filled and empty levels close together. A molecule with a small gap was tried at other total moments. Other methods began from r²SCAN+rVV10's moments, and on a slab kept an open shell's total. The lowest state is given, and that search can miss a lower one. The values in HSE06-D3(BJ), rev-vdW-DF2 and RPBE are such single points on r²SCAN+rVV10's structures, and not those methods' own minima or saddles. RPBE has no dispersion term, so can put a state that dispersion binds, as it does a large adsorbed molecule, far too high. Short launches in RPBE start each run, seed its spins, and print the charges of r²SCAN+rVV10's orbitals, which they then hold still. Their energies and forces, of which VASP can warn, aren't used. HSE06's exact exchange is on VASP's coarser grid (PRECFOCK = Fast), which by an estimate puts about 1% of such cases off by 0.02 to 0.05 eV, or over 10% of a small value.", "search": "Paths were searched with the potential PET-MAD (PET-MAD-S 1.6, learned from r²SCAN without spin), with D3(BJ) added. From 3 choices of reacting atoms it relaxed 179 poses with the bonds half made, tried to climb from 27 of them to saddles, and drove the bonds from 16 other starts, and found 38 paths, repeats included. 7 of the lowest paths were then tried in DFT. The record gives one that runs downhill from the gas if there is one, and otherwise the lowest, preferring those without side reactions. Each saddle has a negative curvature in DFT, and was followed down on both sides. A lower path, or another reaction altogether, may exist. Any barrier between the gas and the path's start wasn't searched for in DFT. Beside those counts, a second search from 40 new starts, with another learned potential, offered DFT no further path. Paths that begin after some other reaction were refused. The lowest product was also sought by a second search, from new starts.", "clusters": "A value “on a cluster” is the slab's in HSE06-D3(BJ), plus the named method's less HSE06-D3(BJ)'s on H5Cl2FO3Si2, which is cut from each structure around the reacting atoms, with H on its 5 cut bonds. A gas is its own cluster. Those runs are PySCF's, all-electron and scalar-relativistic (X2C), with density fitting and no counterpoise correction. The functionals are in x2c-TZVPPall with added diffuse functions, and the VV10 and rVV10 terms are evaluated on densities that were converged without them. CCSD(T) is on restricted Hartree–Fock orbitals in x2c-TZVPPall, with a frozen core, and without the empty natural orbitals that MP2 and HSE06 hardly fill. MP2 adds those orbitals and the step to x2c-QZVPPall with diffuse functions, without extrapolating. Whatever the cluster leaves out, such as most of a molecule's binding by dispersion, stays the hybrid's. As a test of the cut, the change from r²SCAN+rVV10 to HSE06-D3(BJ) in the reaction energy differs by 0.06 eV between cluster and slab, or 4% of that value. In six steps of deposition, ωB97M-V's values on a cluster lay a mean 0.07 eV (6%) from its values on the whole slab in our DFT code, mostly binding more, and 0.19 eV (25%) for one adsorption.", "zero_point_terms": "They are harmonic, from the vibrations of 8 atoms at and around the reacting bonds, with all the others held. DFT's are from central differences of 0.03 Å, which soften the turning of an X–H, so that a free H₂'s or HF's reads up to about 200i cm⁻¹. "}, "known_errors": ["Where 17 saddles from the same search were set against experiments, mostly for small molecules on silicon and metals, r²SCAN+rVV10's energy from the gas was off by 0.38 eV on average (70% of their mean size), and too low in 16. Against seven measured activation energies of eliminations from silanes, halodisilanes and germanes in the gas, r²SCAN+rVV10 with zero-point terms was off by 0.18 eV on average (8%), and missed our mark on the changes between like reactions (0.28 eV off, or about 100% of their mean size). On those molecules ωB97M-V (7%) and CCSD(T) (5%) met our marks. The highest step of one atom's removal didn't predict the measured activation energies of eight whole etches of Si and SiO₂, and missed our mark. Three of those, all by halogens or their atoms, had a stage for which no path to a stable product was found, and the other five were off by 0.8 eV on average (about 80%). These checks, and any counts of repeated searches, are from calculations in our DFT code, another code. The quickest 26 of 28 steps that were searched afresh in both codes had the same sort of outcome, though in one a search found only a part of the path. Their r²SCAN+rVV10 barriers and other energies differed by a mean 0.018 eV (under 2%), and by at most 0.05 eV but for two reaction energies (0.13 and 0.28 eV), whose searches probably found different products. The other 2 weren't compared.", "In a random 44 steps with a whole barrier, a harder search from another seed moved that by a mean 0.04 eV (3%), and lowered no highest saddle by over 0.05 eV, but in two it found only a barrier 0.3 or 0.5 eV (5 or 48%) higher. Of eight with a partial or stray path, it lowered one by 1.05 eV (75% of those barriers' mean). Of 11 with no barrier, it gave a saddle in one. ", "Energies are electronic ones, extrapolated to no smearing, with no zero-point, thermal or entropy terms and no spin–orbit coupling. They hold for this slab and coverage, and the slab's size wasn't varied for this case."], "doubts": ["In this step both of the molecule's halves form new bonds. A step in which one atom is taken and the rest escapes as a radical wasn't searched, and may be easier."], "reacting_bonds": {"mechanism_searched": "The reacting Si atom gains Cl, and the O atom from which it parts gains Cl.", "site_and_mechanism": "directly", "bonds_to_form": ["Si81–Cl112", "O85–Cl113"], "bonds_to_break": ["Cl112–Cl113", "Si81–O85"]}, "outcome": "One saddle was found on the path.", "values": [{"quantity": "barrier", "definition": "The energy of the saddle less that of the adsorbed complex. The path itself starts 0.08 eV above the latter, and no barrier between those two was calculated.", "eV": {"r²SCAN+rVV10": 3.36, "CCSD(T) on a cluster": null, "HSE06-D3(BJ)": 3.76, "rev-vdW-DF2": 3.24, "RPBE": 3.65, "ωB97M-V on a cluster": null}, "agreement": "The slab's 3 methods with dispersion span 0.52 eV, or 15% of r²SCAN+rVV10's value.", "zero_point_term_to_add_eV": {"r²SCAN+rVV10": -0.05}}, {"quantity": "saddle's energy from the gas", "definition": "The energy of the saddle less that of the reactants apart. It's negative where the saddle lies below the gas's level.", "eV": {"r²SCAN+rVV10": 2.97, "CCSD(T) on a cluster": null, "HSE06-D3(BJ)": 3.41, "rev-vdW-DF2": 2.88, "RPBE": 3.73, "ωB97M-V on a cluster": null}, "agreement": "The slab's 3 methods with dispersion agree on the sign, and span 0.53 eV, or 18% of r²SCAN+rVV10's value. RPBE, without dispersion, has the same sign as r²SCAN+rVV10.", "zero_point_term_to_add_eV": {"r²SCAN+rVV10": -0.03}}, {"quantity": "reverse barrier", "definition": "The energy of the saddle less that of the path's end.", "eV": {"r²SCAN+rVV10": 1.14, "CCSD(T) on a cluster": null, "HSE06-D3(BJ)": 1.48, "rev-vdW-DF2": 0.95, "RPBE": 0.94, "ωB97M-V on a cluster": null}, "agreement": "The slab's 3 methods with dispersion span 0.53 eV, or 46% of r²SCAN+rVV10's value.", "zero_point_term_to_add_eV": {"r²SCAN+rVV10": -0.05}}, {"quantity": "largest rise", "definition": "Each method's own largest rise from one state to a later one, between the reactants and the products, among the states that it calculated. In r²SCAN+rVV10 it's from the adsorbed complex to the saddle.", "eV": {"r²SCAN+rVV10": 3.36, "CCSD(T) on a cluster": null, "HSE06-D3(BJ)": 3.76, "rev-vdW-DF2": 3.24, "RPBE": 3.73, "ωB97M-V on a cluster": null}, "agreement": "The slab's 3 methods with dispersion span 0.52 eV, or 15% of r²SCAN+rVV10's value.", "zero_point_term_to_add_eV": {"r²SCAN+rVV10": -0.05}}, {"quantity": "adsorption energy", "definition": "The energy of the adsorbed complex less that of the reactants apart. It's negative where the gas binds, before it reacts. Only places near the reacting sites were searched.", "eV": {"r²SCAN+rVV10": -0.39, "CCSD(T) on a cluster": -0.35, "HSE06-D3(BJ)": -0.35, "rev-vdW-DF2": -0.36, "RPBE": 0.08, "ωB97M-V on a cluster": -0.35}, "agreement": "The slab's 3 methods with dispersion agree on the sign, and span 0.04 eV, or 10% of r²SCAN+rVV10's value. RPBE, without dispersion, has the opposite sign to r²SCAN+rVV10.", "zero_point_term_to_add_eV": {"r²SCAN+rVV10": 0.02}}, {"quantity": "reaction energy", "definition": "The energy of the path's end less that of the reactants apart. It's negative where the step releases energy. The product is the minimum in which this path ends, and may not be the lowest.", "eV": {"r²SCAN+rVV10": 1.82, "CCSD(T) on a cluster": 2.0, "HSE06-D3(BJ)": 1.94, "rev-vdW-DF2": 1.93, "RPBE": 2.79, "ωB97M-V on a cluster": 1.93}, "agreement": "The slab's 3 methods with dispersion agree on the sign, and span 0.12 eV, or 7% of r²SCAN+rVV10's value. RPBE, without dispersion, has the same sign as r²SCAN+rVV10.", "zero_point_term_to_add_eV": {"r²SCAN+rVV10": 0.02}}, {"quantity": "reaction energy to the lowest product found", "definition": "The same equation's energy, to the lowest product of a separate search over sites and conformers, which a learned potential proposed and DFT relaxed. No path to that product was calculated. This case's series take this value. Its route or site: directly. In it O57 is bonded to Si53 and Cl113; Si81 is bonded to F111, O85, O78 and Cl112; Cl112 is bonded to Si81; Cl113 is bonded to O57 and Si53.", "eV": {"r²SCAN+rVV10": 1.65, "HSE06-D3(BJ)": 1.82, "rev-vdW-DF2": 1.72, "RPBE": 2.57}, "agreement": "The slab's 3 methods with dispersion agree on the sign, and span 0.17 eV, or 10% of r²SCAN+rVV10's value. RPBE, without dispersion, has the same sign as r²SCAN+rVV10."}], "rate_constants": {"about": "log₁₀ of rates in s⁻¹ over one saddle at one site, by harmonic transition-state theory. Each takes its method's energies, and r²SCAN+rVV10's quantum vibrations of the atoms that the zero-point terms cover, with those under 50 cm⁻¹ raised to that. The spread is that of the methods with dispersion. It isn't the whole error, since tunnelling, other paths, anharmonic motion and the other atoms' entropy are left out. None is given where a barrier is too low for the theory, or from a molecule that the method binds by under 3kT. They haven't been checked against measurements, and aren't rates of growth or etching.", "tables": [{"of": "From the gas over the saddle. It's for a free site and an ideal gas at 1 Torr, and holds while adsorbed molecules mostly desorb again. None is given where they would mostly fill the site.", "rates": [{"celsius": 25, "log10_per_second": {"r²SCAN+rVV10": -47.8, "HSE06-D3(BJ)": -55.4, "rev-vdW-DF2": -46.3, "RPBE": -60.7}, "spread_in_decades": 9.1}, {"celsius": 250, "log10_per_second": {"r²SCAN+rVV10": -26.2, "HSE06-D3(BJ)": -30.5, "rev-vdW-DF2": -25.3, "RPBE": -33.5}, "spread_in_decades": 5.2}, {"celsius": 600, "log10_per_second": {"r²SCAN+rVV10": -14.5, "HSE06-D3(BJ)": -17.1, "rev-vdW-DF2": -14.0, "RPBE": -18.9}, "spread_in_decades": 3.1}]}, {"of": "From the adsorbed complex over the saddle. The molecule can desorb instead, so this doesn't rank gases by how readily they react.", "rates": [{"celsius": 25, "log10_per_second": {"r²SCAN+rVV10": -43.9, "HSE06-D3(BJ)": -50.7, "rev-vdW-DF2": -41.8, "RPBE": null}, "spread_in_decades": 8.9}, {"celsius": 250, "log10_per_second": {"r²SCAN+rVV10": -19.7, "HSE06-D3(BJ)": -23.6, "rev-vdW-DF2": -18.6, "RPBE": null}, "spread_in_decades": 5.0}, {"celsius": 600, "log10_per_second": {"r²SCAN+rVV10": -6.9, "HSE06-D3(BJ)": -9.2, "rev-vdW-DF2": -6.2, "RPBE": null}, "spread_in_decades": 3.0}]}, {"of": "Backwards from the path's end over the saddle.", "rates": [{"celsius": 25, "log10_per_second": {"r²SCAN+rVV10": -5.9, "HSE06-D3(BJ)": -11.5, "rev-vdW-DF2": -2.6, "RPBE": -2.4}, "spread_in_decades": 8.9}, {"celsius": 250, "log10_per_second": {"r²SCAN+rVV10": 2.2, "HSE06-D3(BJ)": -1.0, "rev-vdW-DF2": 4.1, "RPBE": 4.2}, "spread_in_decades": 5.1}, {"celsius": 600, "log10_per_second": {"r²SCAN+rVV10": 6.6, "HSE06-D3(BJ)": 4.7, "rev-vdW-DF2": 7.7, "RPBE": 7.8}, "spread_in_decades": 3.0}]}]}, "notes": ["CCSD(T) on a cluster gave no energy for the saddle. A closed shell or a doublet on the cluster can't stand for the slab's spin.", "ωB97M-V on a cluster gave no energy for the saddle. A closed shell or a doublet on the cluster can't stand for the slab's spin."], "states": {"about": "All of these are r²SCAN+rVV10's, unless a key names another method. An atom's number is its place in the cell, and a bonded neighbour is any atom within about 1.3 times the sum of the covalent radii, which at a saddle can be a mere contact. Energies count from the surface before the step, with any arriving gas far away. An imaginary wavenumber is from DFT's curvature along a direction that the optimiser's model gave, so its size is roughly a lower limit. An atom's moment is that within its Voronoi cell. A slab's gap and edges are those of the whole thin slab at its k-points, surface states and underside included, so they aren't the material's own. Where a molecule has no bound empty level, its LUMO is a state of its box. The dipole is the whole cell's, and is positive where its positive end is on top. Bader's charges are from VASP's smooth valence density, in basins that critic2 found, and in tests lay up to 0.23 e from those of our DFT code (about 6% of Si's, and 10% of H's). ", "in_order": [{"state": "the surface before the step", "is": "a minimum", "lengths_Å": {"Si81–O85": 1.61}, "bonded_neighbours_Å": {"Si81": "F111 1.58, O85 1.61, O57 1.61, O78 1.61", "O85": "Si81 1.61, Si61 1.62"}, "bader_charges_e": {"Si81": 3.26, "O85": -1.62}, "gap_eV": {"r²SCAN+rVV10": 6.68, "HSE06-D3(BJ)": 7.76}, "band_edges_from_the_vacuum_eV": {"r²SCAN+rVV10": {"highest_filled": -8.21, "lowest_empty": -1.53}, "HSE06-D3(BJ)": {"highest_filled": -9.13, "lowest_empty": -1.37}}, "dipole_e_Å": -0.07, "angles_deg": {"Si81–O85–Si61": 141}}, {"state": "the arriving gas", "is": "a molecule of Cl₂", "lengths_Å": {"Cl112–Cl113": 1.99}, "bonded_neighbours_Å": {"Cl112": "Cl113 1.99", "Cl113": "Cl112 1.99"}, "bader_charges_e": {"Cl112": 0.0, "Cl113": 0.0}, "homo_lumo_gap_eV": {"r²SCAN+rVV10": 3.5, "HSE06-D3(BJ)": 4.8}}, {"state": "the adsorbed complex", "is": "a minimum off the path, the lowest that was found with the gas whole, which may lie at another site", "energy_eV": -0.39, "lengths_Å": {"Cl112–Cl113": 2.01, "Cl112–O97": 2.61, "Cl113–H102": 2.39}, "bonded_neighbours_Å": {"O97": "H101 0.97, Si73 1.63", "H102": "O98 0.97", "Cl112": "Cl113 2.01", "Cl113": "Cl112 2.01"}, "bader_charges_e": {"O97": -1.48, "H102": 0.65, "Cl112": 0.05, "Cl113": -0.07, "sum over the atoms from the gas": -0.02}, "gap_eV": {"r²SCAN+rVV10": 3.64, "HSE06-D3(BJ)": 4.94}, "dipole_e_Å": -0.11}, {"state": "the path's start", "is": "a minimum", "energy_eV": -0.31, "lengths_Å": {"Si81–Cl112": 3.97, "O85–Cl113": 3.65, "Cl112–Cl113": 2.0, "Si81–O85": 1.61}}, {"state": "the saddle", "is": "a saddle", "energy_eV": 2.97, "lengths_Å": {"Si81–Cl112": 2.16, "O85–Cl113": 2.11, "Cl112–Cl113": 2.71, "Si81–O85": 1.86}, "angles_deg": {"Cl113–Cl112–Si81": 84, "O85–Si81–Cl112": 84, "Cl112–Cl113–O85": 66, "Si81–O85–Cl113": 112}, "imaginary_wavenumber_per_cm": 356, "bonded_neighbours_Å": {"Si81": "O57 1.62, O78 1.63, O85 1.86, F111 1.68, Cl112 2.16", "O85": "Si61 1.67, Si81 1.86", "Cl112": "Si81 2.16", "Cl113": "none"}, "bader_charges_e": {"Si81": 3.21, "O85": -1.24, "Cl112": -0.53, "Cl113": 0.12, "sum over the atoms from the gas": -0.41}, "moments_muB": {"cell": 0.0, "O85": -0.3, "Cl112": 0.29}, "gap_eV": {"r²SCAN+rVV10": 0.94, "HSE06-D3(BJ)": 1.91}, "dipole_e_Å": -0.09}, {"state": "the path's end", "is": "a minimum", "energy_eV": 1.82, "lengths_Å": {"Si81–Cl112": 2.02, "O85–Cl113": 1.7, "Cl112–Cl113": 3.09, "Si81–O85": 2.83}, "bonded_neighbours_Å": {"Si81": "F111 1.60, O57 1.60, O78 1.61, Cl112 2.02", "O85": "Si61 1.67, Cl113 1.70", "Cl112": "Si81 2.02", "Cl113": "O85 1.70, Si61 2.72"}, "bader_charges_e": {"Si81": 3.18, "O85": -1.04, "Cl112": -0.73, "Cl113": 0.22, "sum over the atoms from the gas": -0.52}, "gap_eV": {"r²SCAN+rVV10": 3.95, "HSE06-D3(BJ)": 5.44}, "dipole_e_Å": -0.02, "other_bonds_since_the_reactants": "Si61–Cl113 formed"}]}, "structures": {"about": "Positions in Å of the reacting groups and the atoms that hold them, with the vacuum along +z. The minima and saddles are r²SCAN+rVV10's. The slab is periodic in its plane, so two bonded atoms may be printed a cell apart.", "the path's start": "O57 5.29 11.12 11.65; Si61 7.43 14.04 11.86; O78 3.78 13.12 12.42; Si81 5.12 12.29 12.75; O85 6.40 13.27 12.83; F111 4.96 11.60 14.16; Cl112 3.95 14.29 15.97; Cl113 5.14 15.73 15.23", "the saddle": "O57 5.61 11.39 11.65; Si61 7.38 14.11 11.81; O78 3.72 13.14 12.48; Si81 4.92 12.13 12.92; O85 6.23 13.44 12.83; F111 3.98 10.80 13.34; Cl112 5.44 12.10 15.02; Cl113 6.28 14.64 14.57", "the path's end": "O57 5.51 11.27 11.71; Si61 7.53 14.32 11.78; O78 3.65 12.89 12.53; Si81 4.60 11.67 12.97; O85 6.44 13.83 12.93; F111 3.72 10.38 13.26; Cl112 5.45 11.80 14.80; Cl113 6.91 14.50 14.42"}, "run_times": ["search for the lowest product with the learned potential PET-MAD and D3(BJ), 2 runs (113 atoms): 520 to 581 s each on 16 vCPUs (AMD EPYC).", "search for the step's paths with the learned potential PET-MAD and D3(BJ) (113 atoms): 5,432 s on 16 vCPUs (AMD EPYC).", "starts for a second search with the learned potential PET-MAD and D3(BJ) (113 atoms): 522 s on 8 vCPUs (AMD EPYC).", "searches for saddles and their ends with a learned potential, and not DFT (113 atoms): 209 s on one shared H100.", "first guesses at the step's saddles with the learned potential PET-MAD and D3(BJ) (113 atoms): 500 s on 16 vCPUs (AMD EPYC).", "relaxations with a learned potential, and not DFT (113 atoms): 22 s on one shared H100.", "checks of the proposed structures with the learned potential PET-MAD and D3(BJ) (113 atoms): 48 s on 8 vCPUs (Intel Xeon).", "single points of a molecule or a capped cluster in HSE06-D3(BJ), ωB97M-V, r²SCAN+rVV10, in a triple-zeta basis, in PySCF, 4 runs (2 to 13 atoms): 11 to 99 s each on 8 vCPUs (Intel Xeon).", "CCSD(T) of a molecule or a capped cluster in a triple-zeta basis, with MP2 in a quadruple-zeta one, in PySCF, 2 runs (2 to 11 atoms): 8 to 152 s each on 8 vCPUs (Intel Xeon).", "CCSD(T) of a molecule or a capped cluster in a triple-zeta basis, with MP2 in a quadruple-zeta one, in PySCF, 2 runs (13 atoms): 314 to 327 s each on 16 vCPUs (AMD EPYC)."]}